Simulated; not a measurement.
{"formula": "C22H30N4O2", "space_group": "P-1", "property": "spin–orbit splittings at the band edges", "method": {"name": "r²SCAN with spin–orbit coupling", "program": "dft", "known_error": "In our tests on 11 semiconductors with no atom heavier than tellurium, r²SCAN's split-off energies were typically 5% under the measured ones (in Carrier and Wei, arXiv:cond-mat/0403409), while its gaps are usually too narrow, and its spin splittings have had only one test against measurement (Sakano et al., arXiv:1205.3005)."}, "notes": ["The bands, and so the gap, were made self-consistent with spin–orbit coupling, with no atom moved.", "The crystal has an inversion, which with time reversal keeps every level twofold, so no band's spins are split.", "Coordinates of k are in the reciprocal axes of the conventional cell."], "caution": "The crystal's structure or ground state is in some doubt; see the notes after the results.", "structure": {"cell": {"a": 6.759, "b": 8.156, "c": 9.533, "alpha": 78.25, "beta": 68.61, "gamma": 82.96}, "sites": [["C", "2i", 0.0428, 0.1656, 0.0687], ["C", "2i", 0.0478, 0.4094, 0.1824], ["C", "2i", 0.0508, 0.456, 0.7478], ["C", "2i", 0.0623, 0.6931, 0.8632], ["C", "2i", 0.2116, 0.2004, 0.4773], ["C", "2i", 0.2522, 0.1588, 0.6276], ["C", "2i", 0.2708, 0.4148, 0.72], ["C", "2i", 0.2808, 0.6488, 0.8391], ["C", "2i", 0.3511, 0.864, 0.2532], ["C", "2i", 0.3819, 0.5139, 0.7686], ["C", "2i", 0.4016, 0.7556, 0.3877], ["H", "2i", 0.0407, 0.6181, 0.2861], ["H", "2i", 0.1036, 0.1439, 0.7246], ["H", "2i", 0.1192, 0.1045, 0.4683], ["H", "2i", 0.122, 0.3205, 0.4682], ["H", "2i", 0.2114, 0.1381, 0.0521], ["H", "2i", 0.216, 0.379, 0.1615], ["H", "2i", 0.1817, 0.8998, 0.2859], ["H", "2i", 0.2937, 0.8306, 0.9308], ["H", "2i", 0.3425, 0.0384, 0.6353], ["H", "2i", 0.3599, 0.2079, 0.3793], ["H", "2i", 0.3183, 0.639, 0.4267], ["H", "2i", 0.3466, 0.8203, 0.4862], ["H", "2i", 0.396, 0.7975, 0.1567], ["H", "2i", 0.4367, 0.9793, 0.2155], ["H", "2i", 0.4529, 0.5151, 0.2438], ["O", "2i", 0.3935, 0.7372, 0.8858], ["N", "2i", 0.0587, 0.9321, 0.9716], ["N", "2i", 0.3716, 0.2835, 0.6481]], "relaxed_in": "r²SCAN+rVV10", "starting_structure": "a measured one from the Crystallography Open Database"}, "values": {"r²SCAN_gap_without_the_coupling_eV": 1.86, "r²SCAN_gap_with_the_coupling_eV": 1.86, "valence_top_at": "near k = (−0.17, 0.38, 0.29)", "conduction_bottom_at": "near k = (0.42, 0.5, 0.17)", "valence_spin_splitting_meV": 0, "valence_spin_splitting_coefficient_α_eV_Å": 0, "conduction_spin_splitting_meV": 0, "conduction_spin_splitting_coefficient_α_eV_Å": 0}, "ground_state": {"method": "r²SCAN+rVV10", "program": "dft", "energy_above_hull_meV_per_atom": 157, "magnetic_order": "none"}, "notes_on_the_results": {"notes": ["Without the coupling, neither edge is a threefold level that lies clear of the other bands, so no split-off energy is given.", "The remaining notes are on the crystal's structure and ground state.", "Its volume ends 6% smaller than in the measured structure from which it began. The calculation leaves out thermal and zero-point expansion.", "In our tests on crystals of molecules, so narrow a gap in r²SCAN+rVV10 was typically 25 to 40% narrower than HSE06's, which may itself be too narrow."]}, "run_times": {"this_property": ["r²SCAN single point, 2 runs (58 atoms): 8 s (24 k-points) and 26 s (96 k-points) on 16 vCPUs (Intel Xeon).", "r²SCAN single point with band energies, 3 runs (58 atoms, 24 k-points): from 14 s (bands at 30 k-points) to 28 s (bands at 94 k-points) on 16 vCPUs (Intel Xeon), summing to 59 s.", "r²SCAN+SOC single point with band energies (58 atoms, 24 k-points, with a search for the band edges over many further k-points): 37 s on 16 vCPUs (Intel Xeon).", "Together these used 35 vCPU-minutes."]}}